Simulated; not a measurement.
{"formula": "BiScO3", "space_group": "Pcca", "property": "electric field gradients and quadrupole couplings", "method": {"name": "r²SCAN", "program": "dft", "known_error": "In our tests on 74 crystals, 83 quadrupole couplings of various elements lay typically 10% from the measured ones, and within 25% four times in five, though small ones can be far off."}, "notes": ["The gradients are for atoms at rest. Vzz is the tensor's principal value of largest size. A coupling is the size of eQVzz/h, for the isotope's tabulated quadrupole moment Q (Stone, IAEA, INDC(NDS)-0833, 2021, and for Bi arXiv:2503.19488). A site's number counts its element's sites in the structure's order. The gradients are calculated with harder PAW data than usual, which can change the gradients at elements other than Bi by about a tenth.", "Spin–orbit coupling is left out, which can move the gradients at and beside Bi. In our tests it moved some heavy elements' by next to nothing, and Bi's in Bi₂Se₃ by over half.", "The remaining notes are on the crystal's structure and ground state.", "With spin–orbit coupling a gap in r²SCAN is usually too narrow, so it needn't be nearer the real one than the gap without."], "structure": {"cell": {"a": 5.447, "b": 5.465, "c": 10.159}, "sites": [["Bi", "4d", 0.25, 0, 0.1102], ["Sc", "4e", 0.25, 0.5, 0.373], ["O", "4c", 0, 0.3669, 0.25], ["O", "8f", 0.0642, 0.2289, 0.9652]], "relaxed_in": "r²SCAN", "starting_structure": "a calculated one from the Open Quantum Materials Database"}, "values": {"sites": {"Bi": {"Vzz_1e21_V_per_m2": -43.7, "asymmetry": 0.26, "Vzz_axis": "along c", "isotope": "209Bi", "quadrupole_coupling_size_MHz": 446, "highest_NQR_line_MHz": 73.9}, "Sc": {"Vzz_1e21_V_per_m2": -2.76, "asymmetry": 0.12, "isotope": "45Sc", "quadrupole_coupling_size_MHz": 14.7, "highest_NQR_line_MHz": 3.14}, "O1": {"Vzz_1e21_V_per_m2": -1.72, "asymmetry": 0.72, "isotope": "17O", "quadrupole_coupling_size_MHz": 1.07, "highest_NQR_line_MHz": 0.295}, "O2": {"Vzz_1e21_V_per_m2": 4.59, "asymmetry": 0.74, "isotope": "17O", "quadrupole_coupling_size_MHz": 2.84, "highest_NQR_line_MHz": 0.785}}}, "ground_state": {"method": "r²SCAN", "program": "dft", "energy_above_hull_meV_per_atom": 89, "magnetic_order": "none"}, "notes_on_the_results": {"notes": ["By Löwdin's projections, Bi's p orbital along the axis of Vzz holds 0.69 electrons, and the two across it 0.52 each on average. These counts move charge from anions to cations, so they compare only between sites with like neighbours, and to about 0.03 electron. In our tests an imbalance of under 0.2 electron followed the gradient poorly.", "The remaining notes are on the crystal's structure and ground state.", "Another structure of this formula, one from the Materials Project in space group C2/c, lies 64 meV per atom below the crystal.", "Without spin–orbit coupling, a wide gap in r²SCAN of an oxide of Bi is typically within about 10% of the measured edge of absorption."]}, "run_times": {"this_property": ["r²SCAN single point with electric field gradients (20 atoms, 144 k-points, 800 eV cutoff): 1.8 min on 4 vCPUs (Intel Xeon).", "r²SCAN single point (20 atoms, 144 k-points): 70 s on 4 vCPUs (Intel Xeon).", "Together these used 12 vCPU-minutes."]}}